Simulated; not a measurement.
{"formula": "PaRuZn2", "space_group": "P2_1/m", "property": "electric field gradients and quadrupole couplings", "method": {"name": "r²SCAN", "program": "dft", "known_error": "In our tests on 74 crystals, 83 quadrupole couplings of various elements lay typically 10% from the measured ones, and within 25% four times in five, though small ones can be far off."}, "notes": ["The gradients are for atoms at rest. Vzz is the tensor's principal value of largest size. A coupling is the size of eQVzz/h, for the isotope's tabulated quadrupole moment Q (Stone, IAEA, INDC(NDS)-0833, 2021).", "Spin–orbit coupling is left out, which can move the gradients at and beside Pa. In our tests it moved some heavy elements' by next to nothing, and Bi's in Bi₂Se₃ by over half.", "The remaining notes are on the crystal's structure and ground state.", "Few compounds of Pa have been made, so a missing competing phase is likelier than usual.", "DFT can miss strong correlation in the 5f bands of protactinium, so the real states at the Fermi level may be quite different."], "caution": "Some of these results are doubtful; see the notes after them.", "values": {"sites": {"Pa": {"Vzz_1e21_V_per_m2": null}, "Ru": {"Vzz_1e21_V_per_m2": 26.7, "asymmetry": 0.22, "isotope": "101Ru", "quadrupole_coupling_size_MHz": 297, "highest_NQR_line_MHz": 88.2}, "Zn": {"Vzz_1e21_V_per_m2": 2.44, "asymmetry": 0.71, "Vzz_axis": "at 27° to its shortest bond (to Zn)", "isotope": "67Zn", "quadrupole_coupling_size_MHz": 7.21, "highest_NQR_line_MHz": 2.0}}}, "structure": {"cell": {"a": 4.638, "b": 6.508, "c": 4.908, "beta": 107.75}, "sites": [["Pa", "2e", 0.0373, 0.25, 0.1464], ["Ru", "2e", 0.8952, 0.25, 0.6423], ["Zn", "4f", 0.4154, 0.0522, 0.7252]], "relaxed_in": "r²SCAN", "starting_structure": "a calculated one from the Open Quantum Materials Database"}, "ground_state": {"method": "r²SCAN", "program": "dft", "energy_above_hull_meV_per_atom": 0, "magnetic_order": "none"}, "notes_on_the_results": {"notes": ["In 10²¹ V/m², Vzz comes out as +40.8 (asymmetry 0.39) at Pa. That isn't given as a value, since the f shell may be partly filled, and this calculation can't be relied on for which of its orbitals are filled.", "At Ru, a coarser mesh of k-points may change the gradient by up to a quarter, or by 0.04 × 10²¹ V/m² where it is small."]}, "run_times": {"this_property": ["r²SCAN single point with electric field gradients, 2 runs (8 atoms): 81 s (1,344 k-points) and 92 s (2,856 k-points) on 16 vCPUs (Intel Xeon)."]}}